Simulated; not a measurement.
{"formula": "Ba3Mn2O8", "space_group": "R-3m", "property": "refractive index and optical absorption", "method": {"name": "r²SCAN+U by independent particles, moved to HSE06's gap, without excitons, local fields, phonons or spin–orbit coupling", "program": "dft", "known_error": "We have no test on magnets, and in our tests on 54 other crystals with direct gaps over 1.2 eV, it missed the refractive index measured below the gap by 3% on average."}, "notes": ["In a magnet one shift for all transitions is crude, and those within an ion's own shell, which colour many such crystals, are missing.", "The onsets share the error of HSE06's gap. In our tests on 44 magnetic insulators of 3d metals, HSE06 missed the measured gap, mostly an edge of absorption, by 0.7 eV on average, and was usually too wide.", "Coordinates of k are in the reciprocal axes of the conventional cell.", "The remaining notes are on the crystal's structure and ground state.", "In our tests on oxides, the gap in r²SCAN with a U missed measured ones by 0.5 eV on average, and was about as often too wide as too narrow.", "r²SCAN+U can choose the wrong magnetic order, or give one to a crystal that really has none."], "values": {"refractive_index_at_long_wavelengths": 2.01, "electronic_permittivity": 4.04, "refractive_index_at_589_nm": 2.07, "refractive_index_at_589_nm_by_polarisation": {"across c": 2.06, "along c": 2.09}, "birefringence_at_long_wavelengths": 0.033, "birefringence_at_589_nm": 0.036, "abbe_number": 22, "onset_of_direct_absorption_at_1_per_μm_eV": 3.54, "onset_above_band_gap_eV": 0.04, "onset_of_direct_absorption_at_10_per_μm_eV": 3.81, "direct_absorption_at_589_nm_per_μm": 0, "efficiency_of_an_ideal_solar_cell_0.5_μm_thick_by_direct_absorption_percent": 1.1}, "structure": {"cell": {"a": 5.718, "c": 21.439}, "sites": [["Ba", "3a", 0, 0, 0], ["Ba", "6c", 0, 0, 0.2069], ["Mn", "6c", 0, 0, 0.4071], ["O", "6c", 0, 0, 0.329], ["O", "18h", 0.1608, 0.8392, 0.5657]], "relaxed_in": "r²SCAN+U (U = 1.7 eV on Mn)", "starting_structure": "a measured one from the Crystallography Open Database"}, "ground_state": {"method": "r²SCAN+U", "program": "dft", "energy_above_hull_meV_per_atom": 0, "magnetic_order": "antiferromagnetic"}, "notes_on_the_results": {"notes": ["Every transition is moved up by 1.38 eV, which makes the least direct gap 3.54 eV, as in HSE06. The band gap in HSE06 is 3.50 eV, and without phonons nothing is absorbed between the two.", "The transition across r²SCAN+U's least direct gap, at a point near k = (0, 0.53, 0.2), is weak: its Kane energy 2|p|²/m is 0.08 eV, as a mean over polarisations (0.11 across c and 0.00 along c). The first transition at that point whose mean Kane energy is 1 eV or more lies 2.99 eV higher.", "The polarisations' onsets lie close together: their spread, from where one reaches 1 per μm to where all do, is 0.06 eV.", "Up to 11 eV, the mean ε₂, smoothed, has 8 peaks, of which the lowest in energy and the most prominent are 1.6 at 4.0 eV, 4.8 at 6.4 eV, 4.8 at 7.6 eV and 6.2 at 8.6 eV."]}, "run_times": {"this_property": ["HSE06 single point with band energies (13 atoms, 49 k-points, bands at 4 k-points, spin-polarised): 2.5 min on 16 vCPUs (Intel Xeon).", "r²SCAN+U single point with independent-particle optics, 2 runs (13 atoms, 196 k-points, spin-polarised): 66 s (1 k-point for the optics, 45 empty bands) and 9.9 min (68 empty bands) on 4 vCPUs (AMD EPYC).", "Together these used 84 vCPU-minutes."]}}